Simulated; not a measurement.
{"formula": "ScNiRhSi2", "space_group": "I-4m2", "property": "plasma frequency and Fermi velocity", "method": {"name": "r²SCAN", "program": "The DFT code and BoltzTraP2 26.3.1", "known_error": "In our tests on 28 metals, its plasma frequencies missed the measured ones by 13% in the median and were mostly too high, most of all in the magnets Fe and FeSn, at 1.7 and 2.6 times the measured."}, "notes": ["BoltzTraP2 interpolated the bands from 625 irreducible k-points. The sums over the Fermi surface are at 300 K, without spin–orbit coupling. The plasma frequency is Drude's, unscreened. All electrons are taken to have one mean free path λ, which isn't calculated. Correlations that make electrons heavier are left out."], "structure": {"cell": {"a": 3.839, "c": 9.861}, "sites": [["Sc", "2a", 0, 0, 0], ["Ni", "2c", 0, 0.5, 0.25], ["Rh", "2d", 0, 0.5, 0.75], ["Si", "4e", 0, 0, 0.3829]], "relaxed_in": "r²SCAN", "starting_structure": "a calculated one from the Open Quantum Materials Database"}, "values": {"plasma_frequency_eV": 3.87, "rms_fermi_velocity_1e5_m_per_s": 3.88, "resistivity_times_mean_free_path_1e-16_ohm_m2": 15.5, "lowest_plasma_frequency_eV": 3.12, "highest_plasma_frequency_eV": 5.04, "resistivity_times_mean_free_path_along_best_axis_1e-16_ohm_m2": 9.91, "resistivity_times_mean_free_path_along_worst_axis_1e-16_ohm_m2": 21.5}, "ground_state": {"method": "r²SCAN", "program": "dft", "energy_above_hull_meV_per_atom": 29, "magnetic_order": "none"}, "notes_on_the_results": {"notes": ["The plasma frequency is 3.12 eV in the ab plane and 5.04 along c, with a root mean square of 3.87. On their own k-mesh, these sums have 0.55 states per eV and atom at the Fermi level.", "The resistivity times λ is 21.5 × 10⁻¹⁶ Ω m² in the ab plane and 9.91 along c, with a harmonic mean of 15.5."]}, "run_times": {"this_property": ["r²SCAN single point with band energies, 4 runs (5 atoms, 576 k-points): from 13 s (bands at 100 k-points) to 24 s (bands at 320 k-points) on 4 vCPUs (AMD EPYC), summing to 75 s.", "r²SCAN single point with band energies (5 atoms, 576 k-points, bands at 625 k-points): 13 s on 16 vCPUs (AMD EPYC).", "BoltzTraP2, band interpolation and Boltzmann transport, 3 runs (5 atoms, 4 bands): from 6 s (100 irreducible k-points) to 9 s (625 irreducible k-points) on 4 vCPUs (AMD EPYC), summing to 22 s.", "Together these used 9.9 vCPU-minutes."]}}